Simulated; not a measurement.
{"formula": "Hf4NiSi", "space_group": "I422", "property": "electric field gradients and quadrupole couplings", "method": {"name": "r²SCAN", "program": "our DFT code", "known_error": "In our tests on 74 crystals, 83 quadrupole couplings of various elements lay typically 10% from the measured ones, and within 25% four times in five, though small ones can be far off."}, "notes": ["The gradients are for atoms at rest. Vzz is the tensor's principal value of largest size. A coupling is the size of eQVzz/h, for the isotope's tabulated quadrupole moment Q (Stone, IAEA, INDC(NDS)-0833, 2021).", "Spin–orbit coupling is left out, which can move the gradients at and beside Hf. In our tests it moved some heavy elements' by next to nothing, and Bi's in Bi₂Se₃ by over half.", "The gradient at Ni is less sure than the known error says. In our repeats of gradients over 0.3 × 10²¹ V/m² that passed our other checks, our DFT code's and VASP's sizes differed by over a quarter at 17 of 48 sites of Ni and 12 of 44 of Ir, against 4% of all others."], "caution": "Some of these results are doubtful; see the notes after them.", "values": {"sites": {"Hf": {"Vzz_1e21_V_per_m2": 14.6, "asymmetry": 0.51, "Vzz_axis": "at right angles to c (towards a neighbouring Hf)", "isotope": "177Hf", "quadrupole_coupling_size_MHz": 1190, "highest_NQR_line_MHz": 248}, "Ni": {"Vzz_1e21_V_per_m2": -3.64, "asymmetry": 0.0, "isotope": "61Ni", "quadrupole_coupling_size_MHz": 14.3, "highest_NQR_line_MHz": 7.13}, "Si": {"Vzz_1e21_V_per_m2": 3.42, "asymmetry": 0.0}}}, "structure": {"cell": {"a": 6.413, "c": 5.326}, "sites": [["Hf", "8j", 0.1613, 0.6613, 0.25], ["Ni", "2a", 0, 0, 0], ["Si", "2b", 0, 0, 0.5]], "relaxed_in": "r²SCAN", "starting_structure": "a calculated one from the Alexandria database"}, "ground_state": {"method": "r²SCAN", "program": "our DFT code", "energy_above_hull_meV_per_atom": 54, "magnetic_order": "none"}, "notes_on_the_results": {"notes": ["At Ni and Si, a coarser mesh of k-points may change the gradient by up to a quarter, or by 0.04 × 10²¹ V/m² where it is small.", "The remaining notes are on the crystal's structure and ground state.", "Another structure of this formula, one from Alexandria in space group P4/mcc, lies 14 meV per atom below the crystal."]}, "run_times": {"this_property": ["Our DFT code, r²SCAN single point with electric field gradients (6 atoms, 16×16×16 k-mesh): 32 s on 16 vCPUs (AMD EPYC).", "Our DFT code, r²SCAN single point with electric field gradients (6 atoms, 12×12×12 k-mesh): 37 s on 4 vCPUs (AMD EPYC).", "Together these used 11 vCPU-minutes."]}}